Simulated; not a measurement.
{"formula": "SrPd5In7", "space_group": "Imm2", "property": "plasma frequency and Fermi velocity", "method": {"name": "r²SCAN", "program": "The DFT code and BoltzTraP2 26.3.1", "known_error": "In our tests on 28 metals, its plasma frequencies missed the measured ones by 13% in the median and were mostly too high, most of all in the magnets Fe and FeSn, at 1.7 and 2.6 times the measured."}, "notes": ["BoltzTraP2 interpolated the bands from 2547 irreducible k-points. The sums over the Fermi surface are at 300 K, without spin–orbit coupling. The plasma frequency is Drude's, unscreened. All electrons are taken to have one mean free path λ, which isn't calculated. Correlations that make electrons heavier are left out."], "values": {"plasma_frequency_eV": 3.74, "rms_fermi_velocity_1e5_m_per_s": 4.93, "resistivity_times_mean_free_path_1e-16_ohm_m2": 18.7, "lowest_plasma_frequency_eV": 3.3, "highest_plasma_frequency_eV": 4.29, "resistivity_times_mean_free_path_along_best_axis_1e-16_ohm_m2": 15.8, "resistivity_times_mean_free_path_along_worst_axis_1e-16_ohm_m2": 21.6}, "structure": {"cell": {"a": 5.744, "b": 9.719, "c": 9.419}, "sites": [["Sr", "2a", 0, 0, 0], ["Pd", "2b", 0, 0.5, 0.2706], ["Pd", "8e", 0.2463, 0.2609, 0.7478], ["In", "2a", 0, 0, 0.3539], ["In", "2a", 0, 0, 0.6626], ["In", "2b", 0, 0.5, 0.7356], ["In", "4d", 0, 0.3013, 0.4862], ["In", "4d", 0, 0.3433, 0.0188]], "relaxed_in": "r²SCAN", "starting_structure": "a calculated one from the Alexandria database"}, "ground_state": {"method": "r²SCAN", "program": "dft", "energy_above_hull_meV_per_atom": 64, "magnetic_order": "none"}, "notes_on_the_results": {"notes": ["The plasma frequency is 4.29 eV along c, 3.56 along a and 3.30 along b, with a root mean square of 3.74. On their own k-mesh, these sums have 0.45 states per eV and atom at the Fermi level.", "The resistivity times λ is 15.8 × 10⁻¹⁶ Ω m² along c, 19.9 along a and 21.6 along b, with a harmonic mean of 18.7."]}, "run_times": {"this_property": ["r²SCAN single point with band energies, 11 runs (13 atoms, 180 k-points): from 17 s (bands at 54 k-points) to 2.6 min (bands at 849 k-points) on 16 vCPUs, summing to 13 min.", "BoltzTraP2, band interpolation and Boltzmann transport, 5 runs (13 atoms): from 4 s (5 bands, 54 irreducible k-points) to 51 s (6 bands, 2,547 irreducible k-points) on 4 vCPUs (AMD EPYC), summing to 73 s.", "Together these used 3.6 vCPU-hours."]}}